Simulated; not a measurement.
{"formula": "Ba3Ag", "space_group": "Immm", "property": "electric field gradients and quadrupole couplings", "method": {"name": "r²SCAN", "program": "dft", "known_error": "These runs use the DFT code's usual PAW data, as the ground state did."}, "notes": ["The gradients are for atoms at rest. Vzz is the tensor's principal value of largest size. A coupling is the size of eQVzz/h, for the isotope's tabulated quadrupole moment Q (Stone, IAEA, INDC(NDS)-0833, 2021). A site's number counts its element's sites in the structure's order.", "The gradients are those of the magnetic state, whose order, uneven filling of the orbitals or slight distortion can give a site a gradient or an asymmetry that the structure's symmetry forbids. Where it makes a site's atoms differ, the largest is given. An NQR line leaves out the hyperfine field of that order, which would split it.", "The remaining notes are on the crystal's structure and ground state.", "r²SCAN can give a metal moments that are too large, or that the real one lacks, and can choose the wrong order."], "caution": "Some of these results are doubtful; see the notes after them.", "structure": {"cell": {"a": 4.306, "b": 6.403, "c": 14.245}, "sites": [["Ba", "2a", 0, 0, 0], ["Ba", "4j", 0.5, 0, 0.3184], ["Ag", "2c", 0.5, 0.5, 0]], "relaxed_in": "r²SCAN", "starting_structure": "a calculated one from the Alexandria database"}, "values": {"sites": {"Ba1": {"Vzz_1e21_V_per_m2": -3.56, "asymmetry": 0.18, "Vzz_axis": "along a", "isotope": "137Ba", "quadrupole_coupling_size_MHz": 20.3, "highest_NQR_line_MHz": 10.2}, "Ba2": {"Vzz_1e21_V_per_m2": 6.49, "asymmetry": 0.78, "Vzz_axis": "along b", "isotope": "137Ba", "quadrupole_coupling_size_MHz": 37.1, "highest_NQR_line_MHz": 20.3}, "Ag": {"Vzz_1e21_V_per_m2": -8.95, "asymmetry": 0.24}}}, "ground_state": {"method": "r²SCAN", "program": "dft", "energy_above_hull_meV_per_atom": null, "magnetic_order": "ferromagnetic", "kind_of_order_is_decided_in_this_method": false}, "notes_on_the_results": {"notes": ["At Ag, a coarser mesh of k-points may change the gradient by up to a quarter, or by 0.04 × 10²¹ V/m² where it is small.", "The remaining notes are on the crystal's structure and ground state.", "We don't give the energy above the hull, which is in doubt."]}, "run_times": {"this_property": ["r²SCAN single point with electric field gradients (4 atoms, 6,000 k-points, spin-polarised): 4.1 min on 16 vCPUs (Intel Xeon).", "r²SCAN single point with electric field gradients on a coarser k-mesh as a check (4 atoms, 2,560 k-points, spin-polarised): 87 s on 16 vCPUs (Intel Xeon).", "Together these used 89 vCPU-minutes."]}}